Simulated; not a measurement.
{"film": "amorphous InGaZnO₄", "defect": "two H in an oxygen vacancy", "series": "Pairs of H in oxygen vacancies in amorphous InGaZnO₄, from site to site", "method": "Plane-wave PAW DFT in our DFT code, at the one k-point (¼, ¼, ¼) and at the film's own fixed lattice. r²SCAN found the structures, with the middle of a smooth cutoff at 330 eV in the searches and then at 540 eV. HSE06, DD-PBE0 and HISS are single points at those structures, at 510 eV. DD-PBE0 has 1/ε∞ = 0.276 of exact exchange, by the film's calculated ε∞, and HISS is a double range-separated hybrid. An even number of electrons was relaxed without spin, and then tested for a lower magnetic state in r²SCAN, but in the hybrids only at saddles with a narrow gap. \"HSE06, relaxed\" is no single point, but has each structure converged again in HSE06. At each charge DFT relaxed starting structures about the site, and for a full shell that stayed there a learned potential proposed more. The lowest form at the site was taken, which needn't be the lowest in the cell. Where hops were searched, it then settled, step by step, into any lower minimum that it reaches with its electrons kept, either over less than 0.2 eV or, if that minimum is no hop away, by a way no higher than its lowest hop. Values are for the settled form unless they say otherwise. At charge 0 only forms with both H on metals were searched, and others may lie lower. At +2, which was searched less widely, the pair is H₂, or one H on metal with a hydroxyl near it. A formation energy has the Fermi level at the conduction edge, counts O from ½O₂ and H from ½H₂ at rest, and has Kumagai and Oba's correction for a charge's images. A level (q/q′) is the Fermi level at which those charges tie. Levels are counted from the same method's conduction edge in the perfect cell, with its atoms at rest, so a negative one is in the gap and a positive one in the band. That edge is at Γ, from a 2×2×2 mesh. Electrons that spread over more than a quarter of the atoms are the band's, and give no value. Atoms' shares and charges, lengths and harmonic wavenumbers are r²SCAN's. A free energy adds the ideal gas and three modes for each atom that comes or goes, and no other change in the film's vibrations or edges. To see whether the glass itself had relaxed, each full shell's form was undone, with any missing O put back in the best of up to 25 holes. A form one hop away wasn't, and may include such a gain. It's the end of one of the lowest few hops, and others may end lower. In, Ga and Zn count as bonded to O within 2.65, 2.35 and 2.5 Å, and to H within 2.45, 2.2 and 2.25. A bond to O is broken or made if it passes that by 0.15 Å on both sides. Coordinates are in Å from the O, the vacant site, the H or the middle of two H.", "film's_making": "The film is modelled by 8 cubic, periodic and stoichiometric cells of 168 atoms, with no surface and no hydrogen of their own. A learned potential cooled each from a melt, at 10 K/ps from 1,900 to 700 K, at no pressure. r²SCAN relaxed the cells to zero pressure, though a cube keeps a shear stress of about 1 GPa, and aged them: it put a vacancy (neutral, and +2) or a proton at each O, or a hydride beside each metal atom, relaxed, undid that and relaxed again, and kept any form that was over 0.04 eV lower with no O–O or metal–metal bond. A wider search can still find lower ones. A sputtered or ALD film isn't made so, and its structure may differ.", "known_errors": "At 34 sites r²SCAN's search was repeated with twice the effort and another seed. Of their 60 forms, 49 kept their energy within 0.05 eV. Seven came out lower, by up to 0.4 eV (about 30% of r²SCAN's gap), and four higher, by up to 0.75. Forms in five compositions were relaxed again in cells eight times as large, in r²SCAN at the lower cutoff and with no new search. Some bare vacancies then gave their electrons to the band, and fell by 0.4 to 1.5 eV (30% of r²SCAN's gap or more), so the small cell can hold forms that a film wouldn't. They were all three neutral ones whose filled level lay within 0.3 eV of the conduction edge, three of 13 from there to 0.7, and seven of nine at +1 within 0.6, but none of 13 deeper forms. With electrons kept at the defect, 39 levels moved by 0.05 eV (root mean square; 4% of that gap), and 81 formation energies by 0.06, but 20 others, in which more than five atoms move over 0.5 Å, by 0.18 (15%). At the same structures, 16 r²SCAN levels differed in VASP by 0.04 eV, and 40 formation energies by 0.07 (root mean squares; 3 and 5% of the gap). From each method's conduction edge, 29 levels lay on average 0.57 eV higher in r²SCAN than in the RPA with G₀W₀'s edge, and 0.40 higher in HSE06 (19 and 14% of G₀W₀'s gap). DD-PBE0's and HISS's differed from the RPA's by 2 and 5% of it (root mean squares), though their gaps are 17% wider.", "lab_check": "We found no measured thermodynamic level or formation energy of this defect in an amorphous film, so those and their trends with composition are unchecked. HSE06's gap of amorphous InGaZnO₄ is 21% under measured ones, and DD-PBE0's and HISS's are 8 to 9% over.", "cell": {"atoms": "In24 Ga24 Zn24 O96", "side_Å": 12.84, "film's_density_g/cm³": 5.84}, "site": "cell 5, site 102 (In2GaZn), an O that was chosen at random, apart from its cell's others", "that_O_in_the_perfect_film": {"its_metals_(and_how_many_O_each_has)": "Zn at 1.97 Å (4 O), Ga at 2.01 Å (6 O), In at 2.11 Å (5 O), In at 2.54 Å (5 O)", "Bader_charge_e": -1.3, "electron's_potential_energy_over_the_mean_at_O_eV": 0.4, "atoms_within_3.5_Å_xyz": "O 0.00 0.00 0.00; Zn 1.63 -0.09 -1.10; Ga -0.36 -0.62 1.87; In -0.48 2.04 0.20; In -2.49 -0.29 -0.46; O -0.90 1.18 2.23; O -2.01 -1.39 1.24; O 1.53 -0.45 2.49; O 1.06 -1.29 -2.49; O -2.46 1.74 -0.23; O -0.25 2.39 -1.92; O 3.08 -0.33 0.23; O 0.36 -2.62 1.69; Zn -0.65 -2.22 -2.17; Ga 2.70 0.76 1.68; O 2.17 2.32 0.93; O -2.14 -1.02 -2.46"}, "cell's_gap_eV": {"r²SCAN": 1.36, "HSE06": 2.48, "DD-PBE0": 3.43, "HISS": 3.39, "HSE06, relaxed": 2.52}, "calculated_static_permittivity_in_the_correction": 13.1, "charges": [{"charge": "+2", "starting_structures": "31", "hydrogen_is": "one H on metal and a hydroxyl", "hydrogen": [{"nearest_O_Å": 2.749, "its_metals": "Zn at 1.74 Å (3 O), In at 1.89 Å (4 O)", "other_H_Å": 3.551, "Bader_charge_e": -0.47}, {"nearest_O_Å": 0.995, "next_O_Å": 1.73, "between_those_O_Å": 2.69, "nearest_O's_metals": "Ga at 1.87 Å (5 O), In at 2.09 Å (6 O)", "other_H_Å": 3.551, "Bader_charge_e": 0.63}], "from_the_chosen_site_Å": 1.67, "film's_change": {"furthest_move": "O by 0.59 Å", "move_over_0.5_Å": "1 O", "bonds_broken": "1 Zn–O"}, "atoms_within_3.5_Å_xyz": "H -0.46 1.69 0.26; H 0.46 -1.69 -0.26; Zn 0.90 1.41 -0.79; O 0.21 0.08 -1.98; O 1.43 -1.69 -0.03; O 2.23 0.98 0.61; O -0.48 -1.21 2.15; Zn -1.60 -0.82 -1.80; O -1.16 -2.22 -0.54; In 1.69 -0.77 1.84; Ga -1.22 0.71 2.51; O 0.68 0.97 2.83; Ga -1.51 -2.46 1.22; O -2.77 0.10 1.56; Ga 1.61 -0.81 -2.77", "H's_wavenumbers_cm⁻¹": [3125, 1434, 1240, 915, 828, 644], "formation_energy_eV": {"r²SCAN": 2.27, "HSE06": 2.46, "DD-PBE0": 3.26, "HISS": 3.33, "HSE06, relaxed": 2.53}, "of_which_the_images'_correction_in_r²SCAN_eV": 0.44, "to_add_for_a_free_energy_eV": {"for its O, against 0.2 bar of O₂": {"100 °C": -0.39}, "for its H, against 0.05 bar of H₂": {"100 °C": 0.74}, "note": "Those two gases can't be in equilibrium together. In H₂, water sets a far lower potential for O, which wasn't calculated."}}, {"charge": "+1", "starting_structures": "2, of which 1 gave electrons to the conduction band", "hydrogen_is": "two H on metals", "hydrogen": [{"nearest_O_Å": 2.757, "its_metals": "Zn at 1.75 Å (3 O), In at 1.87 Å (4 O)", "other_H_Å": 2.129, "Bader_charge_e": -0.45}, {"nearest_O_Å": 2.253, "its_metals": "Zn at 1.74 Å (4 O), In at 2.12 Å (4 O)", "other_H_Å": 2.129, "Bader_charge_e": -0.16}], "from_the_chosen_site_Å": 0.58, "film's_change": {"furthest_move": "Ga by 0.27 Å"}, "formation_energy_eV": {"r²SCAN": 5.07, "HSE06": 5.38, "DD-PBE0": 5.82, "HISS": 6.07}, "of_which_the_images'_correction_in_r²SCAN_eV": 0.11}, {"charge": "0", "starting_structures": "35", "hydrogen_is": "two H on metals", "hydrogen": [{"nearest_O_Å": 2.593, "its_metals": "Zn at 1.71 Å (3 O), In at 1.82 Å (4 O)", "other_H_Å": 2.314, "Bader_charge_e": -0.46}, {"nearest_O_Å": 2.499, "its_metals": "Zn at 1.82 Å (4 O), In at 1.84 Å (4 O)", "other_H_Å": 2.314, "Bader_charge_e": -0.45}], "from_the_chosen_site_Å": 0.36, "film's_change": {"furthest_move": "O by 0.43 Å"}, "atoms_within_3.5_Å_xyz": "H 0.77 0.78 0.37; H -0.77 -0.78 -0.37; Zn 1.81 0.10 -0.81; In -0.51 2.06 0.48; In -2.55 -0.36 -0.15; O 1.10 -1.14 -2.05; Ga -0.46 -0.66 2.52; Zn -0.70 -2.02 -1.69; O -0.32 2.39 -1.65; O -0.90 1.17 2.54; O -2.05 -1.30 1.72; O -2.47 1.68 0.13; O 1.45 -0.38 2.74; O 3.13 -0.27 0.60; O 0.31 -2.58 2.10; O -2.36 -1.06 -2.33; Ga 2.71 0.83 2.04", "H's_wavenumbers_cm⁻¹": [1690, 1441, 1054, 908, 684, 545], "formation_energy_eV": {"r²SCAN": 4.13, "HSE06": 3.95, "DD-PBE0": 3.95, "HISS": 4.08, "HSE06, relaxed": 3.95}, "a_lower_form_one_hop_away": {"hop": "from two H on metals to one H on metal and a hydroxyl", "barrier_in_r²SCAN_eV": 1.64, "formation_energy_eV": {"r²SCAN": 3.94, "HSE06": 3.67, "DD-PBE0": 3.69, "HISS": 3.95, "HSE06, relaxed": 3.66}}, "to_add_for_a_free_energy_eV": {"for its O, against 0.2 bar of O₂": {"100 °C": -0.39}, "for its H, against 0.05 bar of H₂": {"100 °C": 0.62, "250 °C": 0.86}, "note": "Those two gases can't be in equilibrium together. In H₂, water sets a far lower potential for O, which wasn't calculated."}}], "level_(+2/0)_from_the_conduction_edge_eV": {"r²SCAN": 0.93, "HSE06": 0.75, "DD-PBE0": 0.34, "HISS": 0.37, "HSE06, relaxed": 0.71}, "that_level_with_the_lower_forms_one_hop_away_eV": {"r²SCAN": 0.83, "HSE06": 0.61, "DD-PBE0": 0.21, "HISS": 0.31, "HSE06, relaxed": 0.57}, "stable_charge_at_the_conduction_edge,_before_any_hop": {"r²SCAN": "+2", "HSE06": "+2", "DD-PBE0": "+2", "HISS": "+2", "HSE06, relaxed": "+2"}, "those_methods_agree_on_it": true, "formation_energy_of_this_site's_vacancy_with_no_H,_before_any_settling_elsewhere,_by_charge_eV": {"+2": {"r²SCAN": 3.61, "HSE06": 3.84, "DD-PBE0": 4.69, "HISS": 4.87, "HSE06, relaxed": 3.91}, "0": {"r²SCAN": 3.63, "HSE06": 3.4, "DD-PBE0": 3.46, "HISS": 3.84, "HSE06, relaxed": 3.39}}, "energy_of_filling_it_from_H₂,_for_each_H,_with_electrons_at_the_conduction_edge_eV": {"from charge 0 to 0": {"r²SCAN": 0.25, "HSE06": 0.28, "DD-PBE0": 0.24, "HISS": 0.12, "HSE06, relaxed": 0.28}, "from charge +2 to 0": {"r²SCAN": 0.26, "HSE06": 0.05, "DD-PBE0": -0.37, "HISS": -0.4, "HSE06, relaxed": 0.02}}, "notes": ["At charge +1, in relaxed HSE06, the electrons lie in the conduction band, so there is no value.", "At charge +1, the program warns of gap_may_close in relaxed HSE06.", "At charge +1, relaxing in HSE06 led to another structure, with a move of 2.0 Å, so that has no value."], "note_on_the_runs": "A run of rough relaxations has up to four, with the time of all and the steps of the longest.", "run_times": ["rough r²SCAN relaxations of a search, in our DFT code, 11 runs (168 to 169 atoms): 52 to 557 s each on 4 vCPUs (AMD EPYC).", "relaxations with a learned potential, and not DFT, 2 runs (169 atoms): 6 s each on one shared H100.", "rough r²SCAN relaxations of a search, in our DFT code, 11 runs (168 to 169 atoms): 44 to 294 s each on 8 vCPUs (AMD EPYC).", "r²SCAN relaxation and single point, in our DFT code, 3 runs (169 atoms): 222 to 310 s each on 8 vCPUs (AMD EPYC).", "single points in HSE06, DD-PBE0, HISS, with the search for lower states, in our DFT code, 4 runs (168 to 169 atoms): 38 to 81 s each on one H200.", "HSE06 relaxation and single point, in our DFT code, 4 runs (168 to 169 atoms): 19 to 64 s each on one H200.", "r²SCAN force constants by finite differences, in our DFT code, 3 runs (168 to 169 atoms): 234 to 579 s each on 8 vCPUs (AMD EPYC).", "the molecule O₂ in each method, in our DFT code (2 atoms): 231 s on 8 vCPUs (AMD EPYC).", "the molecule H₂ in each method, in our DFT code (2 atoms): 114 s on 8 vCPUs (AMD EPYC).", "r²SCAN relaxation and single point, in our DFT code (168 atoms): 12 s on one H200.", "single points in r²SCAN, HSE06, DD-PBE0, HISS, with the search for lower states, in our DFT code (168 atoms): 130 s on one H100.", "single points in HSE06, with the search for lower states, in our DFT code (168 atoms): 35 s on one H200."]}